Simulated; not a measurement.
{"formula": "Zn(H2PO4)2·2H2O", "space_group": "P2_1/c", "property": "band gap under pressure", "method": {"name": "r²SCAN+rVV10, from cells of slightly less and more volume with the shape and atoms relaxed, at 0 K", "program": "dft", "known_error": "In our tests of r²SCAN on nine mostly stiff crystals without moments, the gap's dE/d ln V was on average 1.0 eV from the measured one and its dE/dP 7 meV per GPa, though a soft crystal's error per GPa can be many times that."}, "notes": ["Its molecules, chains or layers are only weakly bound to one another, so the modulus, and any slope per GPa, is rough.", "The remaining notes are on the crystal's structure and ground state.", "The gap in r²SCAN+rVV10 is typically 20 to 30% too narrow, by our tests."], "caution": "The crystal's structure or ground state is in some doubt; see the notes after the results.", "structure": {"cell": {"a": 5.217, "b": 9.894, "c": 8.601, "beta": 124.42}, "sites": [["Zn", "2a", 0, 0, 0], ["H", "4e", 0.1207, 0.222, 0.5105], ["H", "4e", 0.4063, 0.576, 0.3351], ["H", "4e", 0.4186, 0.0481, 0.7295], ["H", "4e", 0.4605, 0.6103, 0.0996], ["P", "4e", 0.0978, 0.7157, 0.838], ["O", "4e", 0.0159, 0.1678, 0.8581], ["O", "4e", 0.1348, 0.6323, 0.3631], ["O", "4e", 0.1405, 0.1668, 0.6161], ["O", "4e", 0.4145, 0.6426, 0.9764], ["O", "4e", 0.4685, 0.0363, 0.2083]], "relaxed_in": "r²SCAN+rVV10", "starting_structure": "a calculated one from the Materials Project"}, "values": {"gap_slope_with_pressure_meV_per_GPa": 81.9, "gap_slope_with_log_volume_eV": -3.97, "least_direct_gap_slope_with_log_volume_eV": -4.41, "hydrostatic_bulk_modulus_GPa": 48.5}, "ground_state": {"method": "r²SCAN+rVV10", "program": "dft", "energy_above_hull_meV_per_atom": 0, "band_gap_eV": 5.63, "magnetic_order": "none"}, "notes_on_the_results": {"notes": ["With 2% less and more volume (steps of 0.02 in ln V), and the shape and atoms relaxed, the pressure changes by +1.04 and −0.90 GPa, which is a bulk modulus of 48.5 GPa. Each 1% of volume changes a by 0.50%, b by 0.07% and c by 0.18%, and the angles too.", "The r²SCAN+rVV10 gap changes by +80 meV when squeezed and by −79 meV when stretched, so dE/d ln V is −3.97 eV and dE/dP is 81.9 meV per GPa.", "The least direct gap changes by +90 meV when squeezed and by −86 meV when stretched, so its dE/d ln V is −4.41 eV and its dE/dP is 90.9 meV per GPa.", "The remaining notes are on the crystal's structure and ground state.", "Learned potentials relaxed some other structures of this formula and put them higher, and DFT didn't calculate them, so one may still be lower."]}, "run_times": {"this_property": ["r²SCAN+rVV10 relaxation in a fixed cell, 7 runs (42 atoms, 108 k-points): from 16 s (1 step) to 43 s (9 steps) on 16 vCPUs (AMD EPYC), summing to 3.5 min.", "r²SCAN+rVV10 single point with band energies, 3 runs (42 atoms, 36 k-points, bands at 35 k-points): 11 to 13 s each on 16 vCPUs (AMD EPYC), summing to 36 s.", "Together these used 66 vCPU-minutes."]}}